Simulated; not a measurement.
{"formula": "Co2AuTa4Se12", "space_group": "C2/m", "property": "relaxed structure and formation energy", "method": {"name": "r²SCAN+rVV10", "program": "dft", "known_error": "On layered crystals in our tests, it missed measured formation enthalpies by 0.08 eV per atom and volumes by 1.9% on average. Its competing phases and elements may have used any of our builds. Put on one zero, their energies agreed within 0.13 meV per atom in nine of ten, but about one magnetic run in fifty ended in another state."}, "notes": ["The values with spin–orbit coupling rest on a further run, with no atom moved. All the others leave it out.", "The hull is built from a list of measured and predicted phases of these elements, in the same method. Most of those were relaxed by a learned potential and then loosely by DFT, which in a few left the potential's cell as it was.", "In our tests the cohesive energies of 22 transition metals missed by 0.4 eV per atom on average, and a compound carries its elements' errors in proportion.", "The states at the Fermi level are averaged over about 0.1 eV.", "A label such as Ta1 counts that element's sites, in the structure's order.", "Our list of phases has no other structure of this formula, so none was compared."], "values": {"formation_energy_eV_per_atom": -0.712, "energy_above_hull_meV_per_atom": 7, "cohesive_energy_eV_per_atom": 4.9, "band_gap_eV": 0.0, "states_at_fermi_level_per_eV_per_atom": 0.22, "unenhanced_sommerfeld_coefficient_mJ_per_K2_per_mol_of_atoms": 0.53, "density_g_per_cm3": 8.08, "volume_Å3_per_atom": 21.48, "magnetic_order": "none", "formation_energy_with_spin_orbit_eV_per_atom": -0.711, "band_gap_with_spin_orbit_eV": 0.0, "states_at_fermi_level_with_spin_orbit_per_eV_per_atom": 0.22, "dimensions_of_bonding": 2, "is_polar": false, "nearest_neighbours_Å": {"Co–Se": 2.36, "Au–Se": 2.5, "Ta–Se": 2.5}, "neighbours": {"Co": "5 Se (1 at 2.36, 2 at 2.37 and 2 at 2.41 Å) and 4 Ta (2 at 2.92 and 2 at 2.95 Å) [distorted CoSe₅ square pyramid]", "Au": "4 Se (2 at 2.50 and 2 at 2.51 Å) [AuSe₄ square, angles 84 to 96°]", "Ta1": "6 Se (3 at 2.54, 2 at 2.59 and 1 at 2.68 Å), 2 Co at 2.92 Å and 2 Ta at 3.41 Å [TaSe₆ octahedron, angles 82 to 102°]", "Ta2": "6 Se (1 at 2.50 and 5 at 2.61 Å), 2 Co at 2.95 Å, 2 Au at 3.37 Å and 2 Ta at 3.41 Å [TaSe₆ trigonal prism]", "Se1 and Se3": "1 Au at 2.50 to 2.51 Å and 2 Ta at 2.61 Å", "Se2": "3 Ta (2 at 2.59 and 1 at 2.68 Å)", "Se4": "2 Co at 2.37 Å and 1 Ta at 2.50 Å", "Se5": "1 Co at 2.36 Å and 2 Ta at 2.54 Å", "Se6": "2 Co at 2.41 Å and 2 Ta at 2.54 and 2.61 Å"}, "shortest_distances_of_other_pairs_Å": {"Co–Co": 3.41, "Au–Au": 3.41}, "lowest_mixture_of_other_formulas": [{"formula": "CoTaSe4", "space_group": "Pmn2_1", "share_of_atoms": 0.632, "formation_energy_eV_per_atom": -0.67, "structure_is_by_analogy": true}, {"formula": "TaSe2", "space_group": "P6_3/mmc", "share_of_atoms": 0.316, "formation_energy_eV_per_atom": -0.938, "structure_is_from": "the Materials Project"}, {"formula": "Au", "share_of_atoms": 0.053}], "energy_above_that_mixture_meV_per_atom": 7}, "structure": {"cell": {"a": 13.087, "b": 3.413, "c": 19.275, "beta": 108.53}, "sites": [["Co", "4i", 0.2293, 0, 0.2823], ["Au", "2a", 0, 0, 0], ["Ta", "4i", 0.2571, 0, 0.5922], ["Ta", "4i", 0.3742, 0, 0.8457], ["Se", "4i", 0.0336, 0, 0.8794], ["Se", "4i", 0.1283, 0, 0.4525], ["Se", "4i", 0.1949, 0, 0.0771], ["Se", "4i", 0.1835, 0, 0.7627], ["Se", "4i", 0.3768, 0, 0.3915], ["Se", "4i", 0.4007, 0, 0.7171]], "relaxed_in": "r²SCAN+rVV10", "before_relaxation": {"source": "a guess, made by putting other elements into another crystal's structure, and relaxing or resizing it with learned potentials", "space_group": "C2/m", "cell": {"a": 14.258, "b": 3.449, "c": 19.577, "beta": 110.4}, "sites": [["Co", "4i", 0.2247, 0, 0.2819], ["Au", "2a", 0, 0, 0], ["Ta", "4i", 0.2576, 0, 0.5919], ["Ta", "4i", 0.3754, 0, 0.8446], ["Se", "4i", 0.0237, 0, 0.8792], ["Se", "4i", 0.1369, 0, 0.4509], ["Se", "4i", 0.1825, 0, 0.0782], ["Se", "4i", 0.1969, 0, 0.7635], ["Se", "4i", 0.3643, 0, 0.3929], ["Se", "4i", 0.3933, 0, 0.717]]}}, "notes_on_the_results": {"notes": ["DFT reaches this structure both by itself and after a learned potential has taken the relaxation's first steps. No distortion of lower symmetry was looked for, except any that an order of spins or orbitals brings, so the crystal may be unstable against one.", "Through its 5 Se, Co shares edges with 2 Co and 4 Ta. Through its 4 Se, Au shares edges with 4 Ta. Through its 6 Se, Ta1 shares edges with 2 Co and 4 Ta, and a corner with 1 Ta (Ta–Se–Ta 128°). Through its 6 Se, Ta2 shares edges with 2 Co, 2 Au and 2 Ta, and a corner with 1 Ta (Ta–Se–Ta 128°).", "The strongest bonds, judged by their lengths, form layers, and the shortest contact between those is Se–Se at 3.42 Å.", "The formation energy is relative to ferromagnetic fcc Co (lower in r²SCAN+rVV10 than its usual form), fcc Au, bcc Ta and trigonal Se.", "No lower state came from starting with parallel or opposed spins."]}, "run_times": {"relaxation_and_ground_state": ["The learned potential PET-OMat, first guess at the structure, which DFT may not use (19 atoms): 9 s on 4 vCPUs (AMD EPYC).", "r²SCAN+rVV10 single point, 15 runs: from 12 s (19 atoms, 108 k-points, light settings) to 1.7 min (38 atoms, 48 k-points, spin-polarised, light settings) on 16 vCPUs, summing to 9.1 min.", "r²SCAN+rVV10 relaxation, 8 runs (19 atoms): from 16 s (45 k-points, 4 steps) to 1.9 min (96 k-points, spin-polarised, 11 steps) on 16 vCPUs (AMD EPYC), summing to 8.5 min.", "r²SCAN+rVV10 single point (19 atoms, 90 k-points, spin-polarised, light settings): 7.7 min on 16 vCPUs (AMD EPYC).", "r²SCAN+rVV10 single point (38 atoms, 45 k-points, spin-polarised, light settings): 13 min on 32 vCPUs (AMD EPYC).", "r²SCAN+rVV10 single point, with its SCF unconverged (38 atoms, 45 k-points, spin-polarised, light settings): 12 min on 16 vCPUs (Intel Xeon).", "r²SCAN+rVV10 single point with band energies (19 atoms, 144 k-points, bands at 177 k-points): 66 s on 16 vCPUs (AMD EPYC).", "r²SCAN+rVV10 single point with density of states (19 atoms, 100 k-points, 800-point k-mesh for the density of states): 39 s on 16 vCPUs (AMD EPYC).", "r²SCAN+rVV10+SOC single point with density of states (19 atoms, 100 k-points, 800-point k-mesh for the density of states): 2.6 min on 16 vCPUs (AMD EPYC).", "Together these used 18 vCPU-hours."]}}